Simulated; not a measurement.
{"series": "A film of tetragonal (P4mm) PbTiO₃ (001), 25 cation planes thick, ending in TiO₂, at the polar bulk's lattice, between two like electrodes", "what_changes": "both electrodes", "about": "These values are gathered from the members' own records, and the series may have further members that aren't given here. A pair of members is compared in the methods that have both. The methods disagree on it if two put it in opposite orders, each by more than any stated margin, and it's otherwise too close to tell if one is within that margin. Signs are counted likewise. A percentage is null where the mean size is within the margin. Agreement between methods doesn't show that they're right.", "quantities": [{"quantity": "the electron barrier at the top electrode, with the polarisation pointing towards it, with HSE06's band edges, in eV", "methods_and_checks": ["Each is a shorted, periodic stack at 0 K, relaxed in r²SCAN+rVV10 in VASP from one domain, with interfaces that the learned potential PET-MAD proposed. The other methods are single points on that structure. The electrodes are strained onto the film, by amounts and in cells that can differ between members. An alloy is one ordered arrangement. A stack with an electrode of pure Fe, Co or Ni has collinear spin, and any other has no spin, even if it's magnetic. A barrier is the distance from the Fermi level to the film's band edge, extrapolated to its outermost cations along the straight line of the electrostatic potential at its middle's atoms, whose slope is the field. In a polar (001) fluorite that line is fitted with a tail from each face, which falls to 31% a plane, so its field is the one that the middle would have without the faces' distortions. The values with HSE06's edges are r²SCAN+rVV10's, moved by HSE06's shift of the edge in the film's bulk, so for one bulk their changes are r²SCAN+rVV10's own. These ideal interfaces miss our marks against measured ones, which are rough, oxidised and full of defects. Our 52 barriers with HSE06's edges are a mean of 0.6 eV (28%) off, counting three that we couldn't calculate as wholly wrong, and their changes between electrodes 0.47 eV (94%), with 71% of signs right. In GaN the Fermi level always came out too near the valence band, by up to 1.2 eV. In our own tests, HSE06 in the whole stack differed from its edges alone by a mean of 0.15 eV, and by up to 0.7 (25%). An electrode twice as thick moved two stacks' barriers by up to 0.07 eV (3%), and Quantum ESPRESSO matched VASP's PBEsol barriers to a mean of 0.01 eV (under 1%). Faces of nearly the same energy can have very different barriers, and the search can miss a lower one. Between HfO₂, Hf₀.₅Zr₀.₅O₂ and ZrO₂ on one electrode, beyond the usual shift between those films, 30% of the barriers differed by over 0.25 eV (14% of their mean), and the worst by 2.5 eV, which can reverse the change on switching. So such a difference may come from the face that was found, and not from the film or electrode."], "members": [{"member": "Pt(001)", "note": "Its cell has 15 Å², with an electrode strained by up to 1%. It has doubts on a band edge that may pin a lower method.", "HSE06's edges on r²SCAN+rVV10's line-up": 0.97}, {"member": "SrO-ended SrRuO₃(001)", "note": "Its cell has 15 Å², with an electrode strained by up to 1%. It has doubts on the k-mesh and spin. "}]}, {"quantity": "the electron barrier at the top electrode, with the polarisation pointing towards it, in eV", "methods_and_checks": ["Each is a shorted, periodic stack at 0 K, relaxed in r²SCAN+rVV10 in VASP from one domain, with interfaces that the learned potential PET-MAD proposed. The other methods are single points on that structure. The electrodes are strained onto the film, by amounts and in cells that can differ between members. An alloy is one ordered arrangement. A stack with an electrode of pure Fe, Co or Ni has collinear spin, and any other has no spin, even if it's magnetic. A barrier is the distance from the Fermi level to the film's band edge, extrapolated to its outermost cations along the straight line of the electrostatic potential at its middle's atoms, whose slope is the field. In a polar (001) fluorite that line is fitted with a tail from each face, which falls to 31% a plane, so its field is the one that the middle would have without the faces' distortions. These ideal interfaces miss our marks against measured ones, which are rough, oxidised and full of defects. Our 52 barriers with HSE06's edges are a mean of 0.6 eV (28%) off, counting three that we couldn't calculate as wholly wrong, and their changes between electrodes 0.47 eV (94%), with 71% of signs right. In GaN the Fermi level always came out too near the valence band, by up to 1.2 eV. In our own tests, HSE06 in the whole stack differed from its edges alone by a mean of 0.15 eV, and by up to 0.7 (25%). An electrode twice as thick moved two stacks' barriers by up to 0.07 eV (3%), and Quantum ESPRESSO matched VASP's PBEsol barriers to a mean of 0.01 eV (under 1%). Faces of nearly the same energy can have very different barriers, and the search can miss a lower one. Between HfO₂, Hf₀.₅Zr₀.₅O₂ and ZrO₂ on one electrode, beyond the usual shift between those films, 30% of the barriers differed by over 0.25 eV (14% of their mean), and the worst by 2.5 eV, which can reverse the change on switching. So such a difference may come from the face that was found, and not from the film or electrode."], "members": [{"member": "Pt(001)", "note": "Its cell has 15 Å², with an electrode strained by up to 1%. It has doubts on a band edge that may pin a lower method.", "r²SCAN+rVV10": 0.45, "PBEsol": 0.27, "LDA": 0.22, "RPBE": 0.31, "TASK": 0.61}, {"member": "SrO-ended SrRuO₃(001)", "note": "Its cell has 15 Å², with an electrode strained by up to 1%. It has doubts on the k-mesh and spin. ", "r²SCAN+rVV10": -0.29, "PBEsol": -0.29, "LDA": -0.3, "RPBE": -0.29, "TASK": -0.29}], "agreement": {"margin": 0.05, "all methods": {"on_each_member's_sign": {"agree": 2, "disagree": 0}, "on_each_pair's_order": {"disagree": 0}}, "PBEsol against r²SCAN+rVV10": {"on_each_member's_sign": {"agree": 2, "disagree": 0}, "on_each_pair's_order": {"disagree": 0}, "mean_difference": -0.09, "mean_absolute_difference_as_percent_of_the_mean_size": 24.3, "mean_absolute_difference_in_changes_between_members_as_percent_of_their_mean_size": 24.3}, "LDA against r²SCAN+rVV10": {"on_each_member's_sign": {"agree": 2, "disagree": 0}, "on_each_pair's_order": {"disagree": 0}, "mean_difference": -0.12, "mean_absolute_difference_as_percent_of_the_mean_size": 32.4, "mean_absolute_difference_in_changes_between_members_as_percent_of_their_mean_size": 29.7}, "RPBE against r²SCAN+rVV10": {"on_each_member's_sign": {"agree": 2, "disagree": 0}, "on_each_pair's_order": {"disagree": 0}, "mean_difference": -0.07, "mean_absolute_difference_as_percent_of_the_mean_size": 18.9, "mean_absolute_difference_in_changes_between_members_as_percent_of_their_mean_size": 18.9}, "TASK against r²SCAN+rVV10": {"on_each_member's_sign": {"agree": 2, "disagree": 0}, "on_each_pair's_order": {"disagree": 0}, "mean_difference": 0.08, "mean_absolute_difference_as_percent_of_the_mean_size": 21.6, "mean_absolute_difference_in_changes_between_members_as_percent_of_their_mean_size": 21.6}}}, {"quantity": "the electron barrier at the top electrode, with the polarisation pointing away from it, with HSE06's band edges, in eV", "methods_and_checks": ["Each is a shorted, periodic stack at 0 K, relaxed in r²SCAN+rVV10 in VASP from one domain, with interfaces that the learned potential PET-MAD proposed. The other methods are single points on that structure. The electrodes are strained onto the film, by amounts and in cells that can differ between members. An alloy is one ordered arrangement. A stack with an electrode of pure Fe, Co or Ni has collinear spin, and any other has no spin, even if it's magnetic. A barrier is the distance from the Fermi level to the film's band edge, extrapolated to its outermost cations along the straight line of the electrostatic potential at its middle's atoms, whose slope is the field. In a polar (001) fluorite that line is fitted with a tail from each face, which falls to 31% a plane, so its field is the one that the middle would have without the faces' distortions. The values with HSE06's edges are r²SCAN+rVV10's, moved by HSE06's shift of the edge in the film's bulk, so for one bulk their changes are r²SCAN+rVV10's own. These ideal interfaces miss our marks against measured ones, which are rough, oxidised and full of defects. Our 52 barriers with HSE06's edges are a mean of 0.6 eV (28%) off, counting three that we couldn't calculate as wholly wrong, and their changes between electrodes 0.47 eV (94%), with 71% of signs right. In GaN the Fermi level always came out too near the valence band, by up to 1.2 eV. In our own tests, HSE06 in the whole stack differed from its edges alone by a mean of 0.15 eV, and by up to 0.7 (25%). An electrode twice as thick moved two stacks' barriers by up to 0.07 eV (3%), and Quantum ESPRESSO matched VASP's PBEsol barriers to a mean of 0.01 eV (under 1%). Faces of nearly the same energy can have very different barriers, and the search can miss a lower one. Between HfO₂, Hf₀.₅Zr₀.₅O₂ and ZrO₂ on one electrode, beyond the usual shift between those films, 30% of the barriers differed by over 0.25 eV (14% of their mean), and the worst by 2.5 eV, which can reverse the change on switching. So such a difference may come from the face that was found, and not from the film or electrode."], "members": [{"member": "Pt(001)", "note": "Its cell has 15 Å², with an electrode strained by up to 1%. It has doubts on a band edge that may pin a lower method.", "HSE06's edges on r²SCAN+rVV10's line-up": 1.42}, {"member": "SrO-ended SrRuO₃(001)", "note": "Its cell has 15 Å², with an electrode strained by up to 1%. It has doubts on the k-mesh and spin. ", "HSE06's edges on r²SCAN+rVV10's line-up": 2.26}]}, {"quantity": "the electron barrier at the top electrode, with the polarisation pointing away from it, in eV", "methods_and_checks": ["Each is a shorted, periodic stack at 0 K, relaxed in r²SCAN+rVV10 in VASP from one domain, with interfaces that the learned potential PET-MAD proposed. The other methods are single points on that structure. The electrodes are strained onto the film, by amounts and in cells that can differ between members. An alloy is one ordered arrangement. A stack with an electrode of pure Fe, Co or Ni has collinear spin, and any other has no spin, even if it's magnetic. A barrier is the distance from the Fermi level to the film's band edge, extrapolated to its outermost cations along the straight line of the electrostatic potential at its middle's atoms, whose slope is the field. In a polar (001) fluorite that line is fitted with a tail from each face, which falls to 31% a plane, so its field is the one that the middle would have without the faces' distortions. These ideal interfaces miss our marks against measured ones, which are rough, oxidised and full of defects. Our 52 barriers with HSE06's edges are a mean of 0.6 eV (28%) off, counting three that we couldn't calculate as wholly wrong, and their changes between electrodes 0.47 eV (94%), with 71% of signs right. In GaN the Fermi level always came out too near the valence band, by up to 1.2 eV. In our own tests, HSE06 in the whole stack differed from its edges alone by a mean of 0.15 eV, and by up to 0.7 (25%). An electrode twice as thick moved two stacks' barriers by up to 0.07 eV (3%), and Quantum ESPRESSO matched VASP's PBEsol barriers to a mean of 0.01 eV (under 1%). Faces of nearly the same energy can have very different barriers, and the search can miss a lower one. Between HfO₂, Hf₀.₅Zr₀.₅O₂ and ZrO₂ on one electrode, beyond the usual shift between those films, 30% of the barriers differed by over 0.25 eV (14% of their mean), and the worst by 2.5 eV, which can reverse the change on switching. So such a difference may come from the face that was found, and not from the film or electrode."], "members": [{"member": "Pt(001)", "note": "Its cell has 15 Å², with an electrode strained by up to 1%. It has doubts on a band edge that may pin a lower method.", "r²SCAN+rVV10": 0.89, "PBEsol": 0.7, "LDA": 0.66, "RPBE": 0.74, "TASK": 1.12}, {"member": "SrO-ended SrRuO₃(001)", "note": "Its cell has 15 Å², with an electrode strained by up to 1%. It has doubts on the k-mesh and spin. ", "r²SCAN+rVV10": 1.74, "PBEsol": 1.37, "LDA": 1.32, "RPBE": 1.44, "TASK": 2.02}], "agreement": {"margin": 0.05, "all methods": {"on_each_member's_sign": {"agree": 2, "disagree": 0}, "on_each_pair's_order": {"disagree": 0}}, "PBEsol against r²SCAN+rVV10": {"on_each_member's_sign": {"agree": 2, "disagree": 0}, "on_each_pair's_order": {"disagree": 0}, "mean_difference": -0.28, "mean_absolute_difference_as_percent_of_the_mean_size": 21.3, "mean_absolute_difference_in_changes_between_members_as_percent_of_their_mean_size": 21.2}, "LDA against r²SCAN+rVV10": {"on_each_member's_sign": {"agree": 2, "disagree": 0}, "on_each_pair's_order": {"disagree": 0}, "mean_difference": -0.325, "mean_absolute_difference_as_percent_of_the_mean_size": 24.7, "mean_absolute_difference_in_changes_between_members_as_percent_of_their_mean_size": 22.4}, "RPBE against r²SCAN+rVV10": {"on_each_member's_sign": {"agree": 2, "disagree": 0}, "on_each_pair's_order": {"disagree": 0}, "mean_difference": -0.225, "mean_absolute_difference_as_percent_of_the_mean_size": 17.1, "mean_absolute_difference_in_changes_between_members_as_percent_of_their_mean_size": 17.6}, "TASK against r²SCAN+rVV10": {"on_each_member's_sign": {"agree": 2, "disagree": 0}, "on_each_pair's_order": {"disagree": 0}, "mean_difference": 0.255, "mean_absolute_difference_as_percent_of_the_mean_size": 19.4, "mean_absolute_difference_in_changes_between_members_as_percent_of_their_mean_size": 5.9}}}, {"quantity": "the upward polarisation in the film's middle, as a share of the bulk's at the same strain, after relaxing from the upward state", "methods_and_checks": ["Each is a shorted, periodic stack at 0 K, relaxed in r²SCAN+rVV10 in VASP from one domain, with interfaces that the learned potential PET-MAD proposed. The other methods are single points on that structure. The electrodes are strained onto the film, by amounts and in cells that can differ between members. An alloy is one ordered arrangement. A stack with an electrode of pure Fe, Co or Ni has collinear spin, and any other has no spin, even if it's magnetic. The barriers' changes on switching also miss our mark. Eight are a mean of 0.7 eV (130%) from measured ones, which is worse than guessing no change. SrRuO₃'s screening length on BaTiO₃ is 2.1 and 3.4 times two measured ones. An electrode twice as thick moved two stacks' changes by 0.05 eV (14 and 10%). Faces of nearly the same energy can have very different barriers, and the search can miss a lower one. Between HfO₂, Hf₀.₅Zr₀.₅O₂ and ZrO₂ on one electrode, beyond the usual shift between those films, 30% of the barriers differed by over 0.25 eV (14% of their mean), and the worst by 2.5 eV, which can reverse the change on switching. So such a difference may come from the face that was found, and not from the film or electrode."], "members": [{"member": "Pt(001)", "note": "Its cell has 15 Å², with an electrode strained by up to 1%. It has doubts on a band edge that may pin a lower method.", "r²SCAN+rVV10": 0.97}, {"member": "SrO-ended SrRuO₃(001)", "note": "Its cell has 15 Å², with an electrode strained by up to 1%. It has doubts on the k-mesh and spin. ", "r²SCAN+rVV10": 0.67}]}, {"quantity": "the top electrode's electron barrier with the polarisation pointing away from it, less that with it pointing towards it, in eV", "methods_and_checks": ["Each is a shorted, periodic stack at 0 K, relaxed in r²SCAN+rVV10 in VASP from one domain, with interfaces that the learned potential PET-MAD proposed. The other methods are single points on that structure. The electrodes are strained onto the film, by amounts and in cells that can differ between members. An alloy is one ordered arrangement. A stack with an electrode of pure Fe, Co or Ni has collinear spin, and any other has no spin, even if it's magnetic. A barrier is the distance from the Fermi level to the film's band edge, extrapolated to its outermost cations along the straight line of the electrostatic potential at its middle's atoms, whose slope is the field. In a polar (001) fluorite that line is fitted with a tail from each face, which falls to 31% a plane, so its field is the one that the middle would have without the faces' distortions. A cubic electrode on a perovskite starts from one registry in both polarities, and otherwise each polarity has its own lowest interfaces. A change in their bonding can outweigh the imperfect screening, and reverse the sign. The barriers' changes on switching also miss our mark. Eight are a mean of 0.7 eV (130%) from measured ones, which is worse than guessing no change. SrRuO₃'s screening length on BaTiO₃ is 2.1 and 3.4 times two measured ones. An electrode twice as thick moved two stacks' changes by 0.05 eV (14 and 10%). Faces of nearly the same energy can have very different barriers, and the search can miss a lower one. Between HfO₂, Hf₀.₅Zr₀.₅O₂ and ZrO₂ on one electrode, beyond the usual shift between those films, 30% of the barriers differed by over 0.25 eV (14% of their mean), and the worst by 2.5 eV, which can reverse the change on switching. So such a difference may come from the face that was found, and not from the film or electrode."], "members": [{"member": "Pt(001)", "note": "Its cell has 15 Å², with an electrode strained by up to 1%. It has doubts on a band edge that may pin a lower method.", "r²SCAN+rVV10": 0.45, "PBEsol": 0.44, "LDA": 0.44, "RPBE": 0.44, "TASK": 0.52}, {"member": "SrO-ended SrRuO₃(001)", "note": "Its cell has 15 Å², with an electrode strained by up to 1%. It has doubts on the k-mesh and spin. "}]}, {"quantity": "the top electrode's effective screening length, in Å", "methods_and_checks": ["Each is a shorted, periodic stack at 0 K, relaxed in r²SCAN+rVV10 in VASP from one domain, with interfaces that the learned potential PET-MAD proposed. The other methods are single points on that structure. The electrodes are strained onto the film, by amounts and in cells that can differ between members. An alloy is one ordered arrangement. A stack with an electrode of pure Fe, Co or Ni has collinear spin, and any other has no spin, even if it's magnetic. A barrier is the distance from the Fermi level to the film's band edge, extrapolated to its outermost cations along the straight line of the electrostatic potential at its middle's atoms, whose slope is the field. In a polar (001) fluorite that line is fitted with a tail from each face, which falls to 31% a plane, so its field is the one that the middle would have without the faces' distortions. The effective screening length is ε₀ times the barrier's change on switching, over the displacement field's. A cubic electrode on a perovskite starts from one registry in both polarities, and otherwise each polarity has its own lowest interfaces. A change in their bonding can outweigh the imperfect screening, and reverse the sign. The barriers' changes on switching also miss our mark. Eight are a mean of 0.7 eV (130%) from measured ones, which is worse than guessing no change. SrRuO₃'s screening length on BaTiO₃ is 2.1 and 3.4 times two measured ones. An electrode twice as thick moved two stacks' changes by 0.05 eV (14 and 10%). Faces of nearly the same energy can have very different barriers, and the search can miss a lower one. Between HfO₂, Hf₀.₅Zr₀.₅O₂ and ZrO₂ on one electrode, beyond the usual shift between those films, 30% of the barriers differed by over 0.25 eV (14% of their mean), and the worst by 2.5 eV, which can reverse the change on switching. So such a difference may come from the face that was found, and not from the film or electrode."], "members": [{"member": "Pt(001)", "note": "Its cell has 15 Å², with an electrode strained by up to 1%. It has doubts on a band edge that may pin a lower method.", "r²SCAN+rVV10": 0.022}, {"member": "SrO-ended SrRuO₃(001)", "note": "Its cell has 15 Å², with an electrode strained by up to 1%. It has doubts on the k-mesh and spin. "}]}, {"quantity": "the field along the polarisation, in MV/cm", "methods_and_checks": ["Each is a shorted, periodic stack at 0 K, relaxed in r²SCAN+rVV10 in VASP from one domain, with interfaces that the learned potential PET-MAD proposed. The other methods are single points on that structure. The electrodes are strained onto the film, by amounts and in cells that can differ between members. An alloy is one ordered arrangement. A stack with an electrode of pure Fe, Co or Ni has collinear spin, and any other has no spin, even if it's magnetic. A barrier is the distance from the Fermi level to the film's band edge, extrapolated to its outermost cations along the straight line of the electrostatic potential at its middle's atoms, whose slope is the field. In a polar (001) fluorite that line is fitted with a tail from each face, which falls to 31% a plane, so its field is the one that the middle would have without the faces' distortions. A cubic electrode on a perovskite starts from one registry in both polarities, and otherwise each polarity has its own lowest interfaces. A change in their bonding can outweigh the imperfect screening, and reverse the sign. The barriers' changes on switching also miss our mark. Eight are a mean of 0.7 eV (130%) from measured ones, which is worse than guessing no change. SrRuO₃'s screening length on BaTiO₃ is 2.1 and 3.4 times two measured ones. An electrode twice as thick moved two stacks' changes by 0.05 eV (14 and 10%). Faces of nearly the same energy can have very different barriers, and the search can miss a lower one. Between HfO₂, Hf₀.₅Zr₀.₅O₂ and ZrO₂ on one electrode, beyond the usual shift between those films, 30% of the barriers differed by over 0.25 eV (14% of their mean), and the worst by 2.5 eV, which can reverse the change on switching. So such a difference may come from the face that was found, and not from the film or electrode."], "members": [{"member": "Pt(001)", "note": "Its cell has 15 Å², with an electrode strained by up to 1%. It has doubts on a band edge that may pin a lower method.", "r²SCAN+rVV10": -0.89, "PBEsol": -0.87, "LDA": -0.88, "RPBE": -0.88, "TASK": -1.03}, {"member": "SrO-ended SrRuO₃(001)", "note": "Its cell has 15 Å², with an electrode strained by up to 1%. It has doubts on the k-mesh and spin. "}]}]}